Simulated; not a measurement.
{"formula": "LuNbO4", "space_group": "C2/c", "property": "point defect", "of": {"defect": "Ti on Nb's site"}, "method": {"name": "r²SCAN supercell at one k-point, searched from several starting structures in PBEsol, relaxed in VASP, given its energies by single points in our DFT code, corrected for its size, and set against HSE06's band edges", "program": "VASP 6.6.1 for the supercells' structures, with our DFT code for their energies, our DFT code for the band edges and the permittivity, and pydefect 0.10.1 for the correction", "known_error": "Twenty-four acceptors' levels were 0.26 eV from measured ones on average, and mostly too deep, and localised holes were up to 0.8 eV too deep; formation energies were 0.5 eV off for Schottky and Frenkel pairs, nearly all in halides, and a like calculation of neutral oxygen vacancies was 0.8 eV off. All those tests but the oxygen vacancies' had VASP's energies for the supercells, and not our DFT code's. The cells weren't relaxed again in our DFT code, which would usually change the energies only slightly. A capture's relaxation and emission peak are more sensitive to that."}, "notes": ["Charges from +1 to −1 were calculated, in a supercell of 60 atoms whose images lie 9.7 Å apart. There, at one mean-value k-point, away from Γ, VASP relaxed seven defect structures with PBEsol, and then, with r²SCAN, the best at each charge that the defect held. A relaxation stops, often at its first step in the second functional, once it is predicted to gain under 4 meV more in the first or 8 meV in the second, and that gain is counted. One that runs out of steps may have up to 50 meV left. The size correction (after Kumagai and Oba) uses a static permittivity of 14 to 30 by axis.", "Where Ti has a partly filled d or f shell, its levels are less sure, since r²SCAN misplaces such a shell.", "The remaining notes are on the crystal's structure and ground state.", "In a wide-gap oxide of Ti, V, Nb, Ta, Mo or W, the gap in r²SCAN is typically 0 to 15% below the measured edge of absorption, by our tests."], "caution": "Some of these results are doubtful; see the notes after them.", "values": {"host_band_gap_eV": 5.23, "stable_charges": [1, 0, -1], "transition_levels": [{"charges": "+1/0", "above_valence_band_eV": null, "below_conduction_band_eV": null}, {"charges": "0/-1", "above_valence_band_eV": 0.97, "below_conduction_band_eV": 4.26, "kind": "hole localised at the defect"}], "formation_energy_with_fermi_level_at_valence_band_top_eV": {"+1": 0.97, "0": 1.64, "-1": 2.6}, "formation_energy_with_fermi_level_in_mid_gap_eV": -0.01, "growth_for_these_energies": {"favours_the_defect": "most", "chemical_potentials_from_elements_at_0_K_eV": {"Ti": -7.78, "Nb": -7.89}, "in_equilibrium_with": ["O₂ gas at 1000 K and 1 bar", "solid Lu₂Ti₂O₇ (structure by analogy)"]}, "unpaired_electrons": {"+1": 0, "0": 1, "-1": 0}, "capture_of_a_carrier": {"charge_before": 0, "captures": "electron", "zero_phonon_line_eV": 4.26, "relaxation_energy_eV": 1.14, "mean_phonon_energy_meV": 52, "huang_rhys_factor": 21.8, "classical_barrier_to_nonradiative_capture_eV": 2.15, "emission_peak_if_radiative_eV": 3.12, "emission_width_at_300_K_eV": 0.66}}, "structure": {"cell": {"a": 7.014, "b": 10.833, "c": 5.054, "beta": 132.17}, "sites": [["Lu", "4e", 0, 0.1282, 0.25], ["Nb", "4e", 0, 0.6097, 0.25], ["O", "8f", 0.1651, 0.2881, 0.6631], ["O", "8f", 0.2499, 0.0324, 0.793]], "relaxed_in": "r²SCAN", "starting_structure": "a calculated one from the Materials Project"}, "ground_state": {"method": "r²SCAN", "program": "our DFT code", "energy_above_hull_meV_per_atom": 0, "magnetic_order": "none"}, "notes_on_the_results": {"notes": ["Aligned by the mean electrostatic potential, HSE06's valence-band top lies 0.73 eV below r²SCAN's, and its conduction-band bottom 0.45 eV above r²SCAN's, whose gap is 4.04 eV with the supercell's settings. Unless it is said below, a deep level stays put while those edges move, so its depth changes by that edge's shift.", "The formation energies and levels are from single points in our DFT code with r²SCAN, at the same k-point, on the structures that VASP relaxed: the perfect cell's and the defect's at charges of +1, 0 and −1, and also as the trapped hole distorts it. The elements' energies are our DFT code's too, as the chemical potentials are. The structures, the spins, the orbitals that decide which states count and the relaxation that follows a capture are VASP's. So are r²SCAN's own gap and band edges above, and the energy by which the perfect crystal traps a carrier, which therefore compares only roughly with the energies here.", "The level (+1/0) isn't settled, since if the localised hole comes out too deep, it comes out too near the valence band. The crossing (+1/−1) doesn't depend on that, and lies 0.82 eV above the valence-band top. At the level (0/−1) the hole is localised on a single O (one with 2 Lu and 1 Ti neighbours). Its energy is taken from the orbital that it empties, in the distorted cell with that orbital filled, since r²SCAN would spread it out, and moves with the valence-band top from r²SCAN to HSE06.", "At a charge of −1, it has 4 O at 1.83 to 1.91 Å, where Nb had 4 O at 1.86 to 1.92 Å. At a charge of +1, it has 6 O at 1.87 to 2.04 Å, where Nb had 4 O at 1.86 to 1.92 Å, and lies 0.4 Å off the site, and 2 O atoms have moved 0.8 Å off their sites. At a charge of 0 the defect has the localised hole. 69% of its orbital is on one O, with 7% on another O nearby. The first O's bond to Ti, of 1.83 Å, lengthens by 0.18 Å, and its 2 bonds to Lu, of 2.24 to 2.32 Å, lengthen by 0.08 Å.", "At a charge of 0 the defect can capture an electron from the conduction-band bottom, which frees 4.26 eV. The atoms then move, by 2.6 amu^½ Å in mass-weighted distance, and give 1.14 eV to phonons, so the emission peaks at 3.12 eV. Of that relaxation, 0.35 eV is the correction for the cell's size, mostly for the ions' polarisation beyond it. The motion and its forces are only those within the cell. By the forces that set off that motion, the phonons' mean energy is 52 meV, and so the Huang–Rhys factor is 22. That makes the band 0.57 eV wide at half its height in the cold, and 0.66 eV at 300 K. The two states' parabolas cross 2.1 eV up, which is the classical barrier to capture without light. Any error in HSE06's gap passes into these energies. Stiff modes rule the phonons' mean energy, so the Huang–Rhys factor is a lower bound. The electron is taken from its band's edge, though by this method it first traps itself in this crystal, by 0.65 eV, which would lower the zero-phonon line by as much. In our tests in GaN, this method's emission peaks were 0.15 to 0.9 eV too low.", "By this method a hole also traps itself in the perfect crystal, by 0.30 eV, so no more than the rest of its depth binds it to the defect.", "These numbers aren't settled, and are only for information. Counted from the valence-band top, the runs put the level (+1/0) at 0.67 eV.", "O₂ is taken as no richer than at 1000 K and 1 bar, and all else is at 0 K. With the Fermi level less than 2.62 eV below the conduction-band bottom its energy is below zero, so it would form until it had pushed the Fermi level back.", "The charge 0 is stable by only 0.15 eV, which is within this method's error, so it may not be stable at all. This Ti has no valence electron left to give once the defect's charge is −1, so at +1 the further holes are on the host's atoms, some of which may have formed a new bond. Only the nearest neighbours are listed, so longer bonds may be left out. In such a compound of Nb, HSE06's gap may be too wide as well as too narrow, and the levels' depths err with it. The edges' error also passes into the formation energies of charged states, and of those with a shallow or localised carrier."]}, "run_times": {"this_property": ["Our DFT code, r²SCAN single point, 6 runs: from 7 s (12 atoms, 75 k-points) to 1.7 min (60 atoms, 1 k-point, spin-polarised) on 4 vCPUs, summing to 4.0 min.", "Our DFT code, HSE06 single point with band energies (12 atoms, 45 k-points, bands at 6 k-points): 54 s on 16 vCPUs (AMD EPYC).", "Our DFT code, r²SCAN single point with band energies, 2 runs (12 atoms, 128 k-points): 8 s (bands at 4 k-points) and 33 s (bands at 15 k-points) on 4 vCPUs.", "Our DFT code, r²SCAN DFPT Γ-point phonons, permittivity and Born charges with their ground state (12 atoms, 75 k-points, further k-points of its own for the field's response): 22 s on 16 vCPUs (AMD EPYC).", "pydefect, finite-size charge corrections, 15 runs: 2 to 5 s each on 4 vCPUs, summing to 37 s.", "Its runs, timed or not, include those on the perfect crystal, and any on an element, but not those behind its hull of competing phases."]}}